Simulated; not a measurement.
{"formula": "SbSeI", "space_group": "Pnma", "property": "relaxed structure and ground state", "method": {"name": "optB88-vdW", "program": "VASP 6.6.1", "in_general": "The crystal is relaxed with density functional theory in VASP, a plane-wave PAW code, using optB88-vdW, a nonlocal van der Waals functional, with spin. DFT starts from a learned potential's guess (PET-MAD or PET-OMat) where that lies near the starting structure, and from the starting structure too where the guess goes far. A few collinear magnetic orders are tried wherever a moment survives, and the relaxation keeps the starting symmetry unless such an order lowers it. All this is at 0 K, for perfectly ordered crystals, without zero-point energy, spin–orbit coupling or a Hubbard U. VASP gives the energies, forces and stresses, and our own optimiser moves the atoms and the cell, with the stress corrected for the finite cutoff.", "caveats": ["Spin–orbit coupling, which is left out, may narrow this gap. In our tests on 207 iodides, pooled over methods from PBE and r²SCAN to hybrids and G₀W₀, it took 0.2 eV off the gap in the median, and up to 0.5."]}, "values": {"volume_Å3_per_atom": 32.76, "density_g_per_cm3": 5.54, "formation_energy_eV_per_atom": -0.327, "band_gap_eV": 1.28, "least_direct_gap_eV": 1.33, "magnetic_order": "none"}, "structure": {"cell": {"a": 8.837, "b": 4.176, "c": 10.653}, "sites": [["Sb", "4c", 0.1174, 0.25, 0.1286], ["Se", "4c", 0.3325, 0.25, 0.4536], ["I", "4c", 0.017, 0.25, 0.6742]], "relaxed_in": "optB88-vdW", "starting_structure": "a measured one from the Crystallography Open Database", "before_relaxation": {"space_group": "Pnma", "cell": {"a": 8.698, "b": 4.127, "c": 10.412}, "sites": [["Sb", "4c", 0.1183, 0.25, 0.1285], ["Se", "4c", 0.3346, 0.25, 0.4518], ["I", "4c", 0.0156, 0.25, 0.6735]]}}, "measured": ["Measured at an unlisted temperature: a = 8.698 Å, b = 4.127 Å and c = 10.412 Å (Ibanez et al., Journal of Solid State Chemistry, 1983; COD 1008204). The relaxed volume is 5.2% larger. In the measured cell, the relaxed fractional coordinates put every atom within 0.03 Å of its measured place."], "notes_on_the_results": {"notes": ["Relaxed SbSeI: space group Pnma, 12 atoms in the primitive cell, 32.76 Å³ per atom, 5.54 g/cm³", "Neighbours: Sb has 3 Se (1 at 2.67 and 2 at 2.83 Å) and 2 I at 3.19 Å. Se has 3 Sb (1 at 2.67 and 2 at 2.83 Å). I has 2 Sb at 3.19 Å (82° apart).", "The strongest bonds, judged by their lengths, form chains, and the shortest contact between those is Se–I at 3.65 Å.", "Formation energy: −0.327 eV per atom, from rhombohedral Sb (space group R-3m), trigonal Se (space group P3_121) and solid I₂ (space group Cmce).", "Magnetism: no moments survive from a start with parallel spins.", "Band gap (optB88-vdW): 1.28 eV, indirect, from a point near k = (0.02, 0.01, 0.42) to a point near k = (0.32, 0, 0.4). At their nearest, the two edges' k-points lie 0.22 Å⁻¹ apart. The least direct gap is 1.33 eV, at a point near k = (0.28, 0, 0.37). Spin–orbit coupling, which is left out, may narrow this gap. In our tests on 207 iodides, pooled over methods from PBE and r²SCAN to hybrids and G₀W₀, it took 0.2 eV off the gap in the median, and up to 0.5. Here k is in the reciprocal axes of the conventional cell."]}, "run_times": {"this_calculation": ["VASP, optB88-vdW single point (12 atoms, 12 k-points, spin-polarised, light settings): 79 s on 16 vCPUs (AMD EPYC).", "The learned potential PET-OMat, finite-difference Hessian to precondition DFT's relaxation, 2 runs (12 atoms): 10 to 12 s each on 4 vCPUs (Intel Xeon).", "VASP, optB88-vdW relaxation, 2 runs (12 atoms): 3.7 min (60 k-points, 3 steps) and 5.1 min (12 k-points, 6 steps) on 16 vCPUs (Intel Xeon).", "VASP, optB88-vdW single point with band energies (12 atoms, 36 k-points, bands at 178 k-points): 6.7 min on 16 vCPUs (Intel Xeon).", "Together these used 4.5 vCPU-hours."]}}